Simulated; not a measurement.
{"formula": "Ba3RuO7", "space_group": "P4/mbm", "property": "surface energy and work function", "of": {"face": "(1 0 1)", "termination": "BaO, with O at 0.12 Å beneath it as cut"}, "method": {"name": "r²SCAN on a slab", "program": "dft", "known_error": "In our r²SCAN tests, work functions were 0.2 eV too low on average and up to 0.7 (37 faces of 16 crystals), and five elements' mean surface energies within 21% of measurement; compounds' are untested."}, "notes": ["The surface stress is rough: in our test on one face of a metal, it went from 0.8 to 1.9 N/m with the mesh and the thickness.", "The cut breaks 21.4 Ba–O (2.68 to 2.89 Å) and 2.7 Ru–O (1.85 Å) bonds per nm², for the two new faces together.", "The slab is bare and stoichiometric. A learned potential (PET-OMat) chose its cut and starting positions, from which r²SCAN relaxed it, with its middle held. A reconstruction may have been missed, and no other thickness was tried."], "caution": "Some of these results are doubtful; see the notes after them.", "values": {"surface_energy_J_per_m2": 0.58, "work_function_eV": 4.67, "tensile_surface_stress_averaged_over_directions_N_per_m": 0.6, "outer_atoms_move_out_from_slab_middle_A": {"O": 0.33, "Ba": -0.12}}, "structure": {"cell": {"a": 7.775, "c": 5.684}, "sites": [["Ba", "2a", 0, 0, 0], ["Ba", "4h", 0.1816, 0.6816, 0.5], ["Ru", "2d", 0, 0.5, 0], ["O", "2b", 0, 0, 0.5], ["O", "4g", 0.1685, 0.6685, 0], ["O", "8k", 0.3821, 0.8821, 0.233]], "relaxed_in": "r²SCAN", "starting_structure": "a calculated one from the Alexandria database", "slab": {"atoms": 66, "thickness_A": 13.8, "surface_cell": {"a": 7.78, "b": 9.63, "gamma": 90.0}}}, "ground_state": {"method": "r²SCAN", "program": "dft", "energy_above_hull_meV_per_atom": 136, "magnetic_order": "none"}, "notes_on_the_results": {"notes": ["Relaxing moves O atoms by up to 1.5 Å, so the values are of a face that has rearranged, and may no longer end as it was cut.", "Relaxed in a learned potential, the crystal itself gains a little by distorting, which may have lowered this surface energy by up to 0.03 J/m².", "The slab has a gap of 0.17 eV, at whose middle the Fermi level is taken.", "Another cut of this face gives 0.54 J/m², as the mean of its two sides.", "The remaining notes are on the crystal's structure and ground state.", "The ground state's bands, in r²SCAN, touch or overlap only slightly, and that functional can close a real gap."]}, "run_times": {"this_property": ["The learned potential PET-OMat, first guess at the structure, which DFT may not use (22 atoms): 10 s on 4 vCPUs (AMD EPYC).", "The learned potential PET-OMat, screening and relaxations of candidate slabs, 3 runs (at most 112 atoms): from 4.3 min (1 face) to 13 min (13 faces) on 16 vCPUs, summing to 25 min.", "r²SCAN relaxation in a fixed cell, 4 runs (cell with vacuum): from 64 s (44 atoms, 35 k-points, 6 steps) to 3.6 min (66 atoms, 20 k-points, 9 steps) on 16 vCPUs (AMD EPYC), summing to 8.4 min.", "r²SCAN single point, 7 runs: from 25 s (22 atoms, 630 k-points) to 3.1 min (66 atoms, 42 k-points, cell with vacuum) on 16 vCPUs (AMD EPYC), summing to 8.3 min.", "r²SCAN single point with band energies, 2 runs (cell with vacuum): 1.9 min (44 atoms, 70 k-points, bands at 22 k-points) and 2.9 min (66 atoms, 42 k-points, bands at 14 k-points) on 16 vCPUs (AMD EPYC).", "Together these used 13 vCPU-hours.", "These runs were for 4 cuts of its faces together."]}}